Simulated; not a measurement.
{"formula": "BiMnSe2I", "space_group": "C2/m", "property": "refractive index and optical absorption", "method": {"name": "r²SCAN+rVV10 by independent particles, moved to HSE06's gap, without excitons, local fields, phonons or spin–orbit coupling", "program": "dft", "known_error": "We have no test on magnets, and in our tests on 54 other crystals with direct gaps over 1.2 eV, it missed the refractive index measured below the gap by 3% on average."}, "notes": ["In a magnet one shift for all transitions is crude, and those within an ion's own shell, which colour many such crystals, are missing. If p, d or f levels of Bi and I form a band edge, spin–orbit coupling mixes them, which can brighten a weak or forbidden transition, though not one that parity forbids, and can shrink the spread between polarisations.", "The onsets share the error of HSE06's gap. In our tests on 44 magnetic insulators of 3d metals, HSE06 missed the measured gap, mostly an edge of absorption, by 0.7 eV on average, and was usually too wide.", "The remaining notes are on the crystal's structure and ground state.", "Without spin–orbit coupling, the gap in r²SCAN+rVV10 of a compound of Pb, Bi or Po can be far wider than the real one, as it is in PbTe and Bi₂Te₃.", "With spin–orbit coupling a gap in r²SCAN+rVV10 is usually too narrow, so it needn't be nearer the real one than the gap without.", "r²SCAN+rVV10 can choose the wrong magnetic order, or give one to a crystal that really has none."], "caution": "Some of these results are doubtful; see the notes after them.", "values": {"refractive_index_at_long_wavelengths": 3.09, "electronic_permittivity": 9.53, "refractive_index_at_589_nm": 3.58, "refractive_index_at_589_nm_by_polarisation": {"at 28° from c": 3.3, "at 42° from a": 3.7, "at 30° from b": 3.74}, "birefringence_at_long_wavelengths": 0.261, "birefringence_at_589_nm": 0.44, "abbe_number": null, "onset_of_direct_absorption_at_1_per_μm_eV": 2.43, "onset_above_band_gap_eV": 0.34, "onset_of_direct_absorption_at_10_per_μm_eV": 2.68, "direct_absorption_at_589_nm_per_μm": 0, "efficiency_of_an_ideal_solar_cell_0.5_μm_thick_by_direct_absorption_percent": 12.6}, "structure": {"cell": {"a": 13.342, "b": 4.101, "c": 10.008, "beta": 91.6}, "sites": [["Bi", "4i", 0.2887, 0, 0.1916], ["Mn", "2a", 0, 0, 0], ["Mn", "2c", 0, 0, 0.5], ["Se", "4i", 0.0702, 0, 0.756], ["Se", "4i", 0.3642, 0, 0.9423], ["I", "4i", 0.363, 0, 0.5702]], "relaxed_in": "r²SCAN+rVV10", "starting_structure": "a calculated one from the Materials Project"}, "ground_state": {"method": "r²SCAN+rVV10", "program": "dft", "energy_above_hull_meV_per_atom": 4, "magnetic_order": "antiferromagnetic"}, "notes_on_the_results": {"notes": ["Every transition is moved up by 0.58 eV, which makes the least direct gap 2.18 eV, as in HSE06. The band gap in HSE06 is 2.09 eV, and without phonons nothing is absorbed between the two.", "The transition across r²SCAN+rVV10's least direct gap is forbidden or nearly so: its Kane energy 2|p|²/m is under 0.01 eV. The first transition at that point whose mean Kane energy is 1 eV or more lies 0.65 eV higher.", "Some polarisation reaches 1 per μm at 2.39 eV, and at 2.48 eV all of them do, a spread of 0.09 eV. The first polarisation lies at 28° from a and the last at 28° from b, 83° apart.", "Up to 9 eV, the mean ε₂, smoothed, has a peak of 17 at 3.8 eV.", "The mean index rises by 0.7124 from 656 to 486 nm, for an Abbe number of 3.6, which doesn't count, since the crystal absorbs at or near those wavelengths.", "Sunlight (AM1.5G) offers 12.7 mA/cm² above the band gap of 2.09 eV, of which a film 500 nm thick on a mirror, with no reflection at its front, absorbs 7.7 by direct transitions. With only the radiative loss of a perfect absorber with that gap, a film's efficiency would be 12.6%.", "Spin–orbit coupling, which is left out, narrows the band gap by an estimated 0.51 eV, and may move the onsets by as much. The absorption at 589 nm could then be much stronger. A solar cell's efficiency could be far from this one.", "The remaining notes are on the crystal's structure and ground state.", "The ground state's band edges weren't searched for again with spin–orbit coupling, so its gap with that may be too wide."]}, "run_times": {"this_property": ["HSE06 single point with band energies (20 atoms, 12 k-points, bands at 11 k-points, spin-polarised): 2.1 min on 16 vCPUs (AMD EPYC).", "r²SCAN+rVV10 single point with independent-particle optics, 2 runs (20 atoms, 72 k-points, spin-polarised): 4.2 min (1 k-point for the optics, 57 empty bands) and 55 min (118 empty bands) on 16 vCPUs.", "Together these used 16 vCPU-hours."]}}